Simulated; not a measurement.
{"formula": "Li8TcO6", "space_group": "R-3", "property": "refractive index and optical absorption", "method": {"name": "r²SCAN by independent particles, moved to HSE06's gap, without excitons, local fields, phonons or spin–orbit coupling", "program": "dft", "known_error": "We have no test on magnets, and in our tests on 54 other crystals with direct gaps over 1.2 eV, it missed the refractive index measured below the gap by 3% on average."}, "notes": ["In a magnet one shift for all transitions is crude, and those within an ion's own shell, which colour many such crystals, are missing.", "The onsets share the error of HSE06's gap. In our one test on a magnet of a 4d or 5d metal HSE06's gap was about 2 eV wider than the measured one, and in 44 magnetic insulators of 3d metals it missed by 0.7 eV on average.", "The remaining notes are on the crystal's structure and ground state.", "r²SCAN can choose the wrong magnetic order, or give one to a crystal that really has none."], "caution": "Some of these results are doubtful; see the notes after them.", "values": {"refractive_index_at_long_wavelengths": 1.86, "electronic_permittivity": 3.45, "refractive_index_at_589_nm": 1.9, "refractive_index_at_589_nm_by_polarisation": {"across c": 1.88, "along c": 1.92}, "birefringence_at_long_wavelengths": 0.034, "birefringence_at_589_nm": 0.04, "abbe_number": 30, "onset_of_direct_absorption_at_1_per_μm_eV": 3.64, "onset_above_band_gap_eV": 0.13, "onset_of_direct_absorption_at_10_per_μm_eV": 5.51, "direct_absorption_at_589_nm_per_μm": 0, "efficiency_of_an_ideal_solar_cell_0.5_μm_thick_by_direct_absorption_percent": 0.8}, "structure": {"cell": {"a": 5.38, "c": 15.055}, "sites": [["Li", "6c", 0, 0, 0.3417], ["Li", "18f", 0.0164, 0.3697, 0.881], ["Tc", "3a", 0, 0, 0], ["O", "18f", 0.0105, 0.3143, 0.0799]], "relaxed_in": "r²SCAN", "starting_structure": "a calculated one from the Open Quantum Materials Database"}, "ground_state": {"method": "r²SCAN", "program": "dft", "energy_above_hull_meV_per_atom": 0, "magnetic_order": "antiferromagnetic"}, "notes_on_the_results": {"notes": ["Every transition is moved up by 1.36 eV, which makes the least direct gap 3.52 eV, as in HSE06. That is also its band gap, to within 0.02 eV.", "The transition across r²SCAN's least direct gap is forbidden or nearly so: its Kane energy 2|p|²/m is under 0.01 eV. No transition at that point up to 3.0 eV higher has a mean Kane energy of 1 eV.", "Some polarisation reaches 1 per μm at 3.61 eV, and at 3.71 eV all of them do, a spread of 0.10 eV. By axis, it is first reached at 3.67 eV across c and 3.62 eV along c.", "Up to 11 eV, the mean ε₂, smoothed by 0.1 eV, has peaks of 0.65 at 3.9 eV, 3.5 at 5.9 eV, 5.2 at 8.2 eV and 3.6 at 9.9 eV.", "The order of its spins splits polarisations that the given structure makes alike, so the spread of the onsets is unsure, and the birefringence may owe something to that order.", "The remaining notes are on the crystal's structure and ground state.", "Without a U, the gap in r²SCAN of a compound with moments on an open d shell can be several times too narrow."]}, "run_times": {"this_property": ["HSE06 single point with band energies (30 atoms, 36 k-points, bands at 9 k-points, spin-polarised): 93 s on 16 vCPUs (Intel Xeon).", "r²SCAN single point with independent-particle optics (30 atoms, 200 k-points, 152 bands, k·p interpolation between the k-points, spin-polarised): 2.1 min on 16 vCPUs (Intel Xeon).", "r²SCAN single point with independent-particle optics (30 atoms, 200 k-points, 1 k-point for the optics, 48 empty bands, spin-polarised): 46 s on 16 vCPUs (AMD EPYC).", "Together these used 71 vCPU-minutes."]}}